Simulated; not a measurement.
{"formula": "BaSrMgPd", "space_group": "R3m", "property": "orbital make-up of the electronic states", "method": {"name": "r²SCAN+rVV10, with Löwdin's projections of the states", "program": "our DFT code", "known_error": "In our tests on 61 crystals, our DFT code and VASP agreed within 0.05 eV on a centre and 1 point on a share nine times in ten, but another choice of orbitals often changes a share by 10 to 60% of itself, and typically moves a centre by 0.1 eV, or by 0.3 for an early metal's d and 0.7 for a metal's p."}, "notes": ["Our DFT code projects the states on free atoms' orbitals, made orthogonal by Löwdin's method, and our own script averages over energy, so counts and shares are approximate.", "A shell's centre is the mean energy of the middle 80% of its filled states, over all its element's atoms, and its marks are the means around their 10% and 90% points. Its count includes its share of the bonds, so a formally empty shell has one too.", "Energies are from the Fermi level, and states are counted down to −12 eV, or −17 for Ba 5p. A shell may have gaps between its marks, so its centre is a mean and needn't be a level. Weight in a distant band can pull a mark far out, and the centre too.", "Densities of states are of both spins, and are converged to about 5%, except beside narrow peaks and in dips. Those at the Fermi level are averaged over about 0.1 eV, so beside a steep edge they take in its tail.", "The rest of the states lies in shells that aren't named, such as most elements' outer s, or in no orbital, as between the atoms. Most metals' empty p shells aren't projected on, so their neighbours' counts and shares take in part of that weight.", "The empty d shells of Ba and Sr are projected on for the shares, and not for the counts.", "The d shells of Ba and Sr are wide enough to take in part of the neighbours' states, so their weight at the Fermi level can be too high.", "These states are calculated without spin–orbit coupling, which would split Ba 5p."], "values": {"filled_shells": {"Ba 5p": {"electrons_per_atom": 6.0, "centre_eV": -14.46, "lower_mark_eV": -14.6, "upper_mark_eV": -14.4}, "Pd 4d": {"electrons_per_atom": 9.7, "centre_eV": -2.99, "lower_mark_eV": -3.5, "upper_mark_eV": -2.7}}, "states_at_the_fermi_level_per_eV_per_atom": 0.47, "mean_states_per_eV_per_atom_in_ranges_from_the_fermi_level": {"−1.5 to 0 eV": 0.47, "−0.3 to 0 eV": null, "0 to 0.3 eV": 0.83, "0 to 1.5 eV": 1.15}, "shares_at_the_fermi_level_percent": {"Ba 5d": 31, "Sr 4d": 26, "Pd 4d": 4, "the rest": 39}, "states_at_the_fermi_level_per_eV_per_atom_of_its_element": {"Ba 5d": 0.58, "Sr 4d": 0.48, "Pd 4d": 0.074}}, "structure": {"cell": {"a": 4.597, "c": 24.654}, "sites": [["Ba", "3a", 0, 0, 0], ["Sr", "3a", 0, 0, 0.1793], ["Mg", "3a", 0, 0, 0.7608], ["Pd", "3a", 0, 0, 0.426]], "relaxed_in": "r²SCAN+rVV10", "starting_structure": "a calculated one from the Alexandria database"}, "ground_state": {"method": "r²SCAN+rVV10", "program": "our DFT code", "energy_above_hull_meV_per_atom": null, "magnetic_order": "antiferromagnetic"}, "notes_on_the_results": {"notes": ["No value is given for the mean density of states from −0.3 to 0 eV, since the k-mesh may be too coarse for it.", "Within 1.5 eV of the Fermi level the density of states, per eV and atom and averaged over about 0.1 eV, is highest (1.59) at +0.95 eV. Within 1.5 eV of the Fermi level it is lowest (0.16) at −0.95 eV.", "The remaining notes are on the crystal's structure and ground state.", "The spin density's absolute value adds up to 0.74 μB per formula unit, and the moments within atomic spheres, without their signs, to 0.08. Before it's relaxed, this state lies 6.0 meV per atom below the one without spin. DFT often gives a metal weak moments that the real one lacks, so this one's may not be real.", "The energy above the hull has no value, since the competing phases weren't searched for spins that no one atom holds, which could lower them too. The crystal's state without spin lies at least 77 meV per atom above the hull, by our list of measured and predicted phases in the same method, and perhaps much more."]}, "run_times": {"this_property": ["Our DFT code, r²SCAN+rVV10 single point with density of states, 4 runs (8 atoms, 9×9×9 k-mesh, 17×17×17 k-mesh for the density of states, spin-polarised): 4.2 to 10 min each on 16 vCPUs (Intel Xeon), summing to 27 min.", "Of these, the runs added for the analysis of the shells (methods run: r²SCAN+rVV10) used 3.2 vCPU-hours.", "Of these, the runs added for the analysis of the Fermi level (methods run: r²SCAN+rVV10) used 3.9 vCPU-hours.", "A calculation may also rest on runs that weren't added for it."]}}